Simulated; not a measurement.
{"formula": "TlBiOSe", "space_group": "P4/nmm", "property": "refractive index and optical absorption", "method": {"name": "r²SCAN with spin–orbit coupling, by independent particles, with the shift that would give HSE06's gap without the coupling, and without excitons, local fields or phonons", "program": "dft", "known_error": "In our tests it missed 15 measured gaps of compounds of Tl, Pb or Bi by 0.4 eV on average, mostly too low, and eight refractive indices were 4% too high."}, "notes": ["Each transition is smeared by 0.1 eV, which limits how well an onset is placed.", "Local fields would lower the index and the absorption most for light polarised perpendicular to its layers. In our tests on four layered semiconductors, that index less the one within the layers was 0.2 to 0.6 too high, so a large birefringence may be half the real one, and a small one many times too small or of the wrong sign.", "The remaining notes are on the crystal's structure and ground state.", "Without spin–orbit coupling, the gap in r²SCAN+rVV10 of a compound of Pb, Bi or Po can be far wider than the real one, as it is in PbTe and Bi₂Te₃.", "With spin–orbit coupling a gap in r²SCAN+rVV10 is usually too narrow, so it needn't be nearer the real one than the gap without."], "values": {"refractive_index_at_long_wavelengths": 3.65, "electronic_permittivity": 13.3, "refractive_index_at_589_nm": 5.01, "refractive_index_at_589_nm_by_polarisation": {"across c": 5.4, "along c": 4.18}, "birefringence_at_long_wavelengths": 0.382, "birefringence_at_589_nm": 1.222, "abbe_number": null, "onset_of_direct_absorption_at_1_per_μm_eV": 0.99, "onset_above_band_gap_eV": 0.37, "onset_of_direct_absorption_at_10_per_μm_eV": 1.88, "direct_absorption_at_589_nm_per_μm": 34, "efficiency_of_an_ideal_solar_cell_0.5_μm_thick_by_direct_absorption_percent": 14.5}, "structure": {"origin_choice": 2, "cell": {"a": 3.863, "c": 12.134}, "sites": [["Tl", "2c", 0.25, 0.25, 0.3914], ["Bi", "2c", 0.25, 0.25, 0.1041], ["O", "2a", 0.75, 0.25, 0], ["Se", "2c", 0.25, 0.25, 0.7455]], "relaxed_in": "r²SCAN+rVV10", "starting_structure": "a calculated one from the Open Quantum Materials Database"}, "ground_state": {"method": "r²SCAN+rVV10", "program": "dft", "energy_above_hull_meV_per_atom": 24, "magnetic_order": "none"}, "notes_on_the_results": {"notes": ["Every transition is moved up by 0.15 eV, which without the coupling would make the least direct gap 1.19 eV, as in HSE06. The coupling narrows r²SCAN's least direct gap by 0.27 eV, to 0.77 eV, which the shift makes 0.92 eV. It narrows r²SCAN's band gap by 0.20 eV, and the same change turns the 0.82 eV in HSE06 into 0.63 eV.", "The polarisations' onsets lie close together: their spread, from where one reaches 1 per μm to where all do, is 0.07 eV.", "Up to 8 eV, the mean ε₂, smoothed by 0.1 eV, has a peak of 18 at 2.4 eV.", "Light of 589 nm lies above the direct gap, so the index there is the real part of a complex one, which we haven't tested and which can change fast with the wavelength. The mean index doesn't rise from 656 nm to 486, where it is 5.06 and 3.88, so it has no Abbe number.", "Sunlight (AM1.5G) offers 61.4 mA/cm² above the band gap of 0.63 eV, of which a film 500 nm thick on a mirror, with no reflection at its front, absorbs 45.4 by direct transitions. With only the radiative loss of a perfect absorber with that gap, a film's efficiency would be 14.5%.", "Without the coupling, by the same functional and shift, absorption would reach 1 per μm at 1.34 eV, which is 0.52 eV above its band gap of 0.82 eV; the spread between polarisations would be 0.51 eV; at 589 nm the absorption would be 10 per μm and the index 4.68; a film's efficiency would be 15.3%.", "The remaining notes are on the crystal's structure and ground state.", "The crystal's relaxation began in space group C2/m with 8 atoms in the primitive cell, and ended within 0.03 Å of the higher symmetry of space group P4/nmm."]}, "run_times": {"this_property": ["r²SCAN single point, 2 runs (8 atoms): 11 s (50 k-points) and 21 s (196 k-points) on 4 vCPUs (Intel Xeon).", "r²SCAN single point with band energies (8 atoms, 128 k-points, bands at 183 k-points): 14 s on 16 vCPUs (Intel Xeon).", "r²SCAN single point with band energies, 2 runs (8 atoms, 128 k-points): 15 s (bands at 10 k-points) and 21 s (bands at 48 k-points) on 4 vCPUs (Intel Xeon).", "HSE06 single point with band energies (8 atoms, 98 k-points, bands at 8 k-points): 32 s on 16 vCPUs (Intel Xeon).", "r²SCAN+SOC single point with band energies (8 atoms, 98 k-points, with a search for the band edges over many further k-points): 14 s on 16 vCPUs (Intel Xeon).", "r²SCAN+SOC ground state and band symmetries (8 atoms, 128 k-points): 43 s on 16 vCPUs (Intel Xeon).", "r²SCAN+SOC single point with independent-particle optics (8 atoms, 288 k-points, 2,304-point k-mesh for the optics, 170 bands): 7.0 min on 16 vCPUs (Intel Xeon).", "r²SCAN single point with independent-particle optics (8 atoms, 288 k-points, 2,304-point k-mesh for the optics, 85 bands): 64 s on 16 vCPUs (Intel Xeon).", "r²SCAN single point with independent-particle optics (8 atoms, 192 k-points, 85 bands, k·p interpolation between the k-points): 94 s on 4 vCPUs (Intel Xeon).", "Together these used 2.8 vCPU-hours."]}}